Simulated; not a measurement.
{"formula": "Pd3Au2Zn2", "space_group": "C2/m", "property": "plasma frequency and Fermi velocity", "method": {"name": "r²SCAN", "program": "The DFT code and BoltzTraP2 26.3.1", "known_error": "In our tests on 28 metals, its plasma frequencies missed the measured ones by 13% in the median and were mostly too high, most of all in the magnets Fe and FeSn, at 1.7 and 2.6 times the measured."}, "notes": ["BoltzTraP2 interpolated the bands from 1403 irreducible k-points. The sums over the Fermi surface are at 300 K, without spin–orbit coupling. The plasma frequency is Drude's, unscreened. All electrons are taken to have one mean free path λ, which isn't calculated. Correlations that make electrons heavier are left out."], "structure": {"cell": {"a": 8.67, "b": 3.929, "c": 6.441, "beta": 102.64}, "sites": [["Pd", "2a", 0, 0, 0], ["Pd", "4i", 0.137, 0, 0.4296], ["Au", "4i", 0.4077, 0, 0.2622], ["Zn", "4i", 0.3013, 0, 0.8313]], "relaxed_in": "r²SCAN", "starting_structure": "a calculated one from the Alexandria database"}, "values": {"plasma_frequency_eV": 6.26, "rms_fermi_velocity_1e5_m_per_s": 8.11, "resistivity_times_mean_free_path_1e-16_ohm_m2": 10.6, "lowest_plasma_frequency_eV": 5.72, "highest_plasma_frequency_eV": 6.59, "resistivity_times_mean_free_path_along_best_axis_1e-16_ohm_m2": 9.71, "resistivity_times_mean_free_path_along_worst_axis_1e-16_ohm_m2": 11.8}, "ground_state": {"method": "r²SCAN", "program": "dft", "energy_above_hull_meV_per_atom": 63, "magnetic_order": "none"}, "notes_on_the_results": {"notes": ["The plasma frequency is 6.59 eV at 6° from a, 6.44 along b and 5.72 at 6° from the normal to the ab plane, with a root mean square of 6.26. On their own k-mesh, these sums have 0.35 states per eV and atom at the Fermi level.", "The resistivity times λ is 9.71 × 10⁻¹⁶ Ω m² at 15° from a, 10.5 along b and 11.8 at 15° from the normal to the ab plane, with a harmonic mean of 10.6."]}, "run_times": {"this_property": ["r²SCAN single point with band energies, 5 runs (7 atoms, 450 k-points): from 11 s (bands at 199 k-points) to 18 s (bands at 1,403 k-points) on 16 vCPUs (AMD EPYC), summing to 66 s.", "BoltzTraP2, band interpolation and Boltzmann transport, 3 runs (7 atoms, 5 bands): from 10 s (199 irreducible k-points) to 16 s (1,403 irreducible k-points) on 4 vCPUs (AMD EPYC), summing to 40 s.", "Together these used 20 vCPU-minutes."]}}